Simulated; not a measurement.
{"formula": "CuH", "space_group": "P6_3mc", "property": "relaxed structure and ground state", "method": {"name": "r²SCAN+rVV10", "program": "dft", "in_general": "The crystal is relaxed with density functional theory in a plane-wave PAW code, using r²SCAN+rVV10, with spin. That is r²SCAN, a meta-GGA functional, with the nonlocal rVV10 term for dispersion forces. DFT starts from a learned potential's guess (PET-MAD or PET-OMat) where that lies near the starting structure, and from the starting structure too where the guess goes far. A few collinear magnetic orders are tried wherever a moment survives, and the relaxation keeps the starting symmetry unless such an order lowers it. All this is at 0 K, for perfectly ordered crystals, without zero-point energy, spin–orbit coupling or a Hubbard U."}, "values": {"volume_Å3_per_atom": 7.78, "density_g_per_cm3": 6.89, "formation_energy_eV_per_atom": 0.112, "cohesive_energy_eV_per_atom": 3.12, "band_gap_eV": 0.74, "least_direct_gap_eV": 1.65, "magnetic_order": "none"}, "structure": {"cell": {"a": 2.819, "c": 4.521}, "sites": [["Cu", "2b", "1/3", "2/3", 0], ["H", "2b", "1/3", "2/3", 0.3802]], "relaxed_in": "r²SCAN+rVV10", "starting_structure": "a measured one from the Crystallography Open Database", "before_relaxation": {"space_group": "P6_3mc", "cell": {"a": 2.893, "c": 4.614}, "sites": [["Cu", "2b", "1/3", "2/3", 0], ["H", "2b", "1/3", "2/3", 0.385]]}}, "measured": ["Measured at an unlisted temperature: a = 2.893 Å and c = 4.614 Å (Wyckoff, Crystal Structures, volume 1, 1963; COD 9008866). The relaxed volume is 7.0% smaller. In the measured cell, the relaxed fractional coordinates put every atom within 0.02 Å of its measured place."], "notes_on_the_results": {"notes": ["Relaxed CuH: space group P6_3mc, 4 atoms in the primitive cell, 7.78 Å³ per atom, 6.89 g/cm³", "Neighbours: Cu has 4 H at 1.72 Å and 12 Cu (6 at 2.79 and 6 at 2.82 Å) [CuH₄ tetrahedron]. H has 4 Cu at 1.72 Å.", "Formation energy: 0.112 eV per atom, from fcc Cu (space group Fm-3m) and H₂ molecules.", "Magnetism: no moments survive from a start with parallel spins.", "Band gap (r²SCAN+rVV10): 0.74 eV, indirect, from a point near k = (0.24, 0.24, 0) to Γ. The least direct gap is 1.65 eV, at a point near k = (0.33, 0.33, 0). Here k is in the reciprocal axes of the conventional cell."]}, "run_times": {"this_calculation": ["r²SCAN+rVV10 single point, 3 runs (4 atoms): from 3 s (320 k-points, spin-polarised) to 3 s (1,352 k-points) on 4 vCPUs (AMD EPYC), summing to 9 s.", "r²SCAN+rVV10 relaxation (4 atoms, 726 k-points, 7 steps): 4 s on 4 vCPUs (AMD EPYC).", "r²SCAN+rVV10 single point with band energies, 5 runs (4 atoms, 847 k-points): from 2 s (bands at 28 k-points) to 4 s (bands at 301 k-points) on 4 vCPUs (AMD EPYC), summing to 15 s.", "Together these used 1.9 vCPU-minutes."]}}